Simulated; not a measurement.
{"formula": "Ag2InAlTe4", "space_group": "I-4", "property": "Seebeck coefficient against doping and temperature", "of": {"carriers": "electrons"}, "method": {"name": "Boltzmann equation at a constant relaxation time, on r²SCAN's bands with spin–orbit coupling and without rVV10", "program": "The DFT code and BoltzTraP2 26.3.1", "known_error": "In our tests on 18 doped crystals with gaps under 1 eV in r²SCAN, it missed 76 measured coefficients by 24 μV/K in the median, and nine in ten by under 100."}, "notes": ["BoltzTraP2 interpolated the bands from 222 k-points that symmetry leaves distinct, and misses further points near the edges by about 1 meV.", "Each mass is that of one parabolic band with as many electrons and the same conductivity or Seebeck coefficient.", "The values without an axis are for grains of all orientations side by side.", "While one sign of carrier conducts, the coefficient depends on how the relaxation time changes with energy, and not on its length. The second set of values has scattering in proportion to the density of states, which in doped crystals missed measurements by more, nearly always falling short, and sometimes had the wrong sign.", "Doping only moves the Fermi level in the static crystal's bands, which is crude at 10²¹ per cm³. Phonon drag and polarons are left out, and whether the crystal can be so doped or so heated isn't calculated.", "The remaining notes are on the crystal's structure and ground state.", "r²SCAN+rVV10 puts Cu's and Ag's filled d levels too high, so such a compound's gap is typically 0.6 to 1.1 eV too narrow, and can close.", "With spin–orbit coupling a gap in r²SCAN+rVV10 is usually too narrow, so it needn't be nearer the real one than the gap without."], "caution": "Some of these results are doubtful; see the notes after them.", "values": {"net_doping_per_cm3": [1e+18, 1e+19, 1e+20, 1e+21], "seebeck_coefficient_microvolt_per_K": {"300 K": [-219, -76, -53, null], "600 K": [-319, -152, -95, null], "900 K": [-408, -234, -136, null]}, "seebeck_coefficient_with_scattering_by_density_of_states_microvolt_per_K": {"300 K": [-164, -35, 26, null], "600 K": [-247, -77, 35, null], "900 K": [-310, -126, 11, null]}, "seebeck_coefficient_by_axis_microvolt_per_K": {"a": {"300 K": [-219, -77, -54, null], "600 K": [-320, -154, -98, null], "900 K": [-411, -238, -143, null]}, "c": {"300 K": [-218, -75, -51, null], "600 K": [-317, -150, -87, null], "900 K": [-401, -226, -121, null]}}, "conductivity_over_relaxation_time_1e18_per_ohm_m_s": {"300 K": [0.22, 1.9, 11, null], "600 K": [0.19, 1.7, 9.8, null], "900 K": [0.15, 1.3, 8.3, null]}, "conductivity_over_relaxation_time_by_axis_1e18_per_ohm_m_s": {"a": {"300 K": [0.23, 1.9, 11, null], "600 K": [0.19, 1.7, 10, null], "900 K": [0.15, 1.4, 8.7, null]}, "c": {"300 K": [0.22, 1.8, 10, null], "600 K": [0.19, 1.6, 9.1, null], "900 K": [0.14, 1.3, 7.5, null]}}, "undoped_seebeck_coefficient_microvolt_per_K": {"600 K": -516, "900 K": -327}, "undoped_seebeck_coefficient_with_scattering_by_density_of_states_microvolt_per_K": {"600 K": -790, "900 K": -523}, "undoped_seebeck_coefficient_by_axis_microvolt_per_K": {"a": {"600 K": -530, "900 K": -342}, "c": {"600 K": -487, "900 K": -297}}, "undoped_conductivity_over_relaxation_time_1e18_per_ohm_m_s": {"600 K": 0.00031, "900 K": 0.012}, "undoped_conductivity_over_relaxation_time_by_axis_1e18_per_ohm_m_s": {"a": {"600 K": 0.00031, "900 K": 0.013}, "c": {"600 K": 0.00031, "900 K": 0.012}}, "undoped_carriers_of_each_sign_per_cm3": {"600 K": 1300000000000000.0, "900 K": 6.6e+16}, "fermi_level_above_the_conduction_band_bottom_eV": {"300 K": [0.01, 0.13, 0.37, null], "600 K": [-0.05, 0.1, 0.34, null], "900 K": [-0.16, 0.04, 0.29, null]}, "conductivity_mass_in_electron_masses": {"300 K": [0.13, 0.15, 0.26, null], "600 K": [0.15, 0.17, 0.29, null], "900 K": [0.19, 0.21, 0.34, null]}, "seebeck_mass_in_electron_masses": {"300 K": [0.11, 0.12, 0.38, null], "600 K": [0.13, 0.14, 0.36, null], "900 K": [0.17, 0.2, 0.38, null]}, "highest_power_factor_over_relaxation_time_1e10_W_per_m_K2_s": {"300 K": 3.2, "600 K": 10, "900 K": 18}, "doping_at_that_power_factor_per_cm3": {"300 K": 1e+20, "600 K": 2e+20, "900 K": 3e+20}, "seebeck_coefficient_at_that_power_factor_microvolt_per_K": {"300 K": -48, "600 K": -78, "900 K": -103}, "with_a_coefficient_of_at_least_100_microvolt_per_K": {"highest_power_factor_over_relaxation_time_1e10_W_per_m_K2_s": {"300 K": 1.3, "600 K": 7.3}, "doping_at_that_power_factor_per_cm3": {"300 K": 3e+18, "600 K": 7e+19}, "seebeck_coefficient_at_that_power_factor_microvolt_per_K": {"300 K": -139, "600 K": -100}}, "gap_of_these_bands_eV": 0.94}, "structure": {"cell": {"a": 6.407, "c": 12.401}, "sites": [["Ag", "2a", 0, 0, 0], ["Ag", "2c", 0, 0.5, 0.25], ["In", "2b", 0, 0, 0.5], ["Al", "2d", 0, 0.5, 0.75], ["Te", "8g", 0.2374, 0.2584, 0.8693]], "relaxed_in": "r²SCAN+rVV10", "starting_structure": "a calculated one, made by putting other elements into a structure from the Materials Project or the Crystallography Open Database and relaxing it with the learned potential PET-OMat"}, "ground_state": {"method": "r²SCAN+rVV10", "program": "dft", "energy_above_hull_meV_per_atom": 0, "magnetic_order": "none"}, "notes_on_the_results": {"notes": ["The bands have a gap of 0.94 eV, against a gap of 1.12 eV without spin–orbit coupling.", "Within 0.3 eV of their bottom, the conduction bands have minima at Γ (one valley).", "The undoped values hang on the gap, and the coefficient above all on the assumption that electrons and holes have the same relaxation time. At 600 and 900 K they hold only for a perfect crystal, since a real one's defects can outnumber so few carriers. At 300 K the gap is too wide for the sums to give them.", "A null Seebeck coefficient at one doping is where the Fermi level would lie over 0.5 eV beyond the gap, which wasn't calculated.", "The highest power factor is sought among the dopings of 10¹⁷ to 10²¹ per cm³ that give the coefficient the carriers' own sign, and leave the Fermi level within 0.5 eV of the gap. At 300 and 600 K its coefficient is under 100 μV/K in size, so the carriers' own conduction of heat would leave a poor thermoelectric."]}, "run_times": {"this_property": ["r²SCAN single point, 2 runs (8 atoms): 15 s (36 k-points) and 30 s (144 k-points) on 4 vCPUs (Intel Xeon).", "r²SCAN single point with band energies, 2 runs (8 atoms, 36 k-points): 8 s (bands at 3 k-points) and 37 s (bands at 49 k-points) on 4 vCPUs.", "r²SCAN+SOC single point with band energies, 4 runs (8 atoms, 36 k-points): from 19 s (bands at 24 k-points) to 47 s (bands at 112 k-points) on 16 vCPUs (AMD EPYC), summing to 2.2 min.", "BoltzTraP2, band interpolation and Boltzmann transport (8 atoms, 12 bands, 222 irreducible k-points): 10 s on 4 vCPUs (AMD EPYC).", "BoltzTraP2, band interpolation and search for valleys (8 atoms, 12 bands, 222 irreducible k-points): 8 s on 4 vCPUs (AMD EPYC).", "Together these used 42 vCPU-minutes."]}}